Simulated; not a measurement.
{"formula": "Sr2Ti6O11N2", "space_group": "Cm", "property": "Seebeck coefficient against doping and temperature", "of": {"carriers": "holes"}, "method": {"name": "Boltzmann equation at a constant relaxation time, on r²SCAN's bands with spin–orbit coupling", "program": "The DFT code and BoltzTraP2 26.3.1", "known_error": "In our only tests with gaps over 1 eV in r²SCAN, on three oxides and TiCoSb, whose gaps reach 2.2 eV, it fell short of all 14 measured coefficients, typically by a third. Our checks add no k-points between the lines that a note describes, so a value can occasionally be off by several times what they show, above all where many bands cross near an edge, as in a supercell."}, "notes": ["Each mass is that of one parabolic band with as many holes and the same conductivity or Seebeck coefficient.", "While one sign of carrier conducts, the coefficient depends on how the relaxation time changes with energy, and not on its length. The second set of values has scattering in proportion to the density of states, which in doped crystals missed measurements by more, nearly always falling short, and sometimes had the wrong sign.", "Doping only moves the Fermi level in the static crystal's bands, which is crude at 10²¹ per cm³. Phonon drag and polarons are left out, and whether the crystal can be so doped or so heated isn't calculated.", "The remaining notes are on the crystal's structure and ground state.", "The gap in r²SCAN is typically 20 to 30% too narrow, by our tests."], "caution": "Some of these results are doubtful; see the notes after them.", "values": {"net_doping_per_cm3": [1e+18, 1e+19, 1e+20, 1e+21], "seebeck_coefficient_microvolt_per_K": {"300 K": [703, 504, 306, 108], "600 K": [765, 566, 368, 173], "900 K": [813, 615, 417, 223]}, "seebeck_coefficient_with_scattering_by_density_of_states_microvolt_per_K": {"300 K": [679, 481, 287, 103], "600 K": [762, 564, 366, 177], "900 K": [838, 639, 442, 255]}, "seebeck_coefficient_by_axis_microvolt_per_K": {"best conducting": {"300 K": [712, 514, 315, 111], "600 K": [766, 567, 369, 172], "900 K": [814, 615, 417, 223]}, "second": {"300 K": [647, 449, 251, 64], "600 K": [739, 541, 343, 160], "900 K": [795, 597, 399, 209]}, "third": {"300 K": [684, 486, 296, 185], "600 K": [819, 620, 424, 234], "900 K": [845, 647, 448, 249]}}, "conductivity_over_relaxation_time_1e18_per_ohm_m_s": {"300 K": [0.0036, 0.036, 0.35, 2.9], "600 K": [0.0023, 0.023, 0.23, 2.0], "900 K": [0.0018, 0.018, 0.17, 1.6]}, "conductivity_over_relaxation_time_by_axis_1e18_per_ohm_m_s": {"best conducting": {"300 K": [0.009, 0.09, 0.89, 7.8], "600 K": [0.0061, 0.061, 0.6, 5.3], "900 K": [0.0046, 0.046, 0.45, 4.2]}, "second": {"300 K": [0.0015, 0.015, 0.14, 0.73], "600 K": [0.0007, 0.007, 0.068, 0.53], "900 K": [0.00048, 0.0048, 0.047, 0.41]}, "third": {"300 K": [0.00029, 0.0029, 0.027, 0.19], "600 K": [0.00024, 0.0024, 0.024, 0.24], "900 K": [0.00022, 0.0022, 0.022, 0.22]}}, "fermi_level_below_the_valence_band_top_eV": {"300 K": [-0.16, -0.1, -0.04, 0.04], "600 K": [-0.37, -0.25, -0.13, 0.0], "900 K": [-0.6, -0.42, -0.24, -0.05]}, "conductivity_mass_in_electron_masses": {"300 K": [7.8, 7.8, 8.0, 9.7], "600 K": [12, 12, 12, 14], "900 K": [16, 16, 16, 18]}, "seebeck_mass_in_electron_masses": {"300 K": [5.1, 5.1, 5.0, 4.0], "600 K": [4.1, 4.1, 4.1, 3.8], "900 K": [4.0, 4.0, 4.0, 3.9]}, "highest_power_factor_over_relaxation_time_1e10_W_per_m_K2_s": {"300 K": 4.6, "600 K": 6.1, "900 K": 8.0}, "doping_at_that_power_factor_per_cm3": {"300 K": 4e+20, "600 K": 8e+20, "900 K": 1e+21}, "seebeck_coefficient_at_that_power_factor_microvolt_per_K": {"300 K": 188, "600 K": 189, "900 K": 223}, "gap_of_these_bands_eV": 2.62}, "structure": {"cell": {"a": 15.09, "b": 3.804, "c": 9.232, "beta": 97.84}, "sites": [["Sr", "2a", 0, 0, 0], ["Sr", "2a", 0.0973, 0, 0.5472], ["Ti", "2a", 0.306, 0, 0.9872], ["Ti", "2a", 0.3886, 0, 0.3228], ["Ti", "2a", 0.4341, 0, 0.6767], ["Ti", "2a", 0.6653, 0, 0.8557], ["Ti", "2a", 0.7186, 0, 0.2009], ["Ti", "2a", 0.7861, 0, 0.5291], ["O", "2a", 0.254, 0, 0.1914], ["O", "2a", 0.3078, 0, 0.5144], ["O", "2a", 0.3906, 0, 0.8605], ["O", "2a", 0.4324, 0, 0.154], ["O", "2a", 0.4827, 0, 0.468], ["O", "2a", 0.6211, 0, 0.0627], ["O", "2a", 0.6782, 0, 0.3776], ["O", "2a", 0.7126, 0, 0.6633], ["O", "2a", 0.7978, 0, 0.0189], ["O", "2a", 0.8502, 0, 0.3335], ["O", "2a", 0.9074, 0, 0.645], ["N", "2a", 0.1949, 0, 0.8733], ["N", "2a", 0.5496, 0, 0.7603]], "relaxed_in": "r²SCAN", "starting_structure": "a calculated one from the Materials Project"}, "ground_state": {"method": "r²SCAN", "program": "dft", "energy_above_hull_meV_per_atom": 41, "magnetic_order": "none"}, "notes_on_the_results": {"notes": ["The holes are so heavy that they may hop rather than move in bands, which the calculation assumes.", "The bands have a gap of 2.62 eV, against a gap of 2.62 eV without spin–orbit coupling.", "Within 0.3 eV of their top, the valence bands have maxima at Γ (one valley), at a point near k = (0.01, 0.32, 0) (2 valleys, 0.11 eV lower) and at a point near k = (0.99, 0.3, 0) (2 valleys, 0.18 eV lower). Here k is in the reciprocal axes of the conventional cell. Valleys with a barrier of under 15 meV between them count as one. Where two bands cross, the interpolation can make the crossing look like a valley.", "The sums count the calculated bands' states within 1.2 eV of the band edges, with BoltzTraP2's limit on the Fermi function's argument (fd._FD_XMAX) set to 60. For the second set, our script finds the mean squared velocity at each energy in bins of 0.005 meV, on up to eight randomly shifted k-meshes.", "BoltzTraP2 interpolated the bands from 1,435 k-points that symmetry leaves distinct, and misses further points near the edges by about 1 meV. The crystal's lattice planes lie up to 9.1 Å apart, so each k-point near a band edge was put on a line of 16 across the zone, at right angles to those planes. As a check, the sums were repeated with lines of half as many, and with a Fourier series that is smoother from one line to the next, each time with other random shifts. That changes the given tables of Seebeck coefficients and conductivities by 1% or less, with a coefficient's size taken as at least 86 μV/K and at most 500.", "The values without an axis are for grains of all orientations side by side. In so low a symmetry the axes are the conductivity's principal ones, which are found anew at each doping and temperature. It can conduct under 5% as well along the third as it does at best, so the coefficient there is of little use.", "The highest power factor is sought among the dopings of 10¹⁷ to 10²¹ per cm³ that give the coefficient the carriers' own sign, and leave the Fermi level within 0.5 eV of the gap. At 900 K it is still rising at one of those limits."]}, "run_times": {"this_property": ["r²SCAN+SOC single point with band energies, 2 runs (21 atoms, 40 k-points): 75 s (bands at 48 k-points) and 4.7 min (bands at 115 k-points) on 16 vCPUs (Intel Xeon).", "r²SCAN+SOC single point with band energies, 6 runs (21 atoms, 40 k-points, bands at 217 k-points): 3.4 to 8.0 min each on 16 vCPUs (Intel Xeon), summing to 36 min.", "BoltzTraP2, band interpolation and Boltzmann transport, 3 runs (21 atoms, 32 bands): from 41 s (727 irreducible k-points) to 66 s (1,435 irreducible k-points) on 4 vCPUs (AMD EPYC), summing to 2.5 min.", "BoltzTraP2, band interpolation and search for valleys (21 atoms, 32 bands, 139 irreducible k-points): 5 s on 4 vCPUs (AMD EPYC).", "Together these used 11 vCPU-hours."]}}